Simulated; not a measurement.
{"property": "capture of carriers at a defect's level", "host": "zinc-blende GaP", "formula": "GaP", "space_group": "F-43m", "defect": "Cr on a site of Ga", "symbol": "Cr_Ga", "level": "(+1/0)", "series": ["Capture at the levels of Cr_Ga in zinc-blende GaP", "Capture at the (+1/0) level of Cr_Ga in zinc-blende GaP, alone and with a neighbouring defect", "Capture at the (+1/0) level of defects on a site of Ga in zinc-blende GaP", "Capture at the (+1/0) level of Cr on a cation's site, in several hosts"], "method": "Every value is calculated by DFT, and not measured, in our plane-wave PAW DFT code. Each is under its method's name: the screened hybrid HSE06; DD-r²SCAN, which is r²SCAN with a share of 1/ε∞ = 0.107 of unscreened exact exchange; the middle-range hybrid HISS; or plain r²SCAN, whose gap is too narrow. The cell has 216 sites, on r²SCAN's lattice, with one mean-value k-point and smooth cutoffs centred on 390 eV (HSE06 and HISS) and 480 eV (DD-r²SCAN and r²SCAN). Each charge's start came from a search of many sites, shapes and spins in r²SCAN and HSE06. HSE06 relaxed those starts. To find two states that a downhill path joins, one charge's structure is then given the other charge and relaxed. Each method relaxed both states at those spins, and followed each along the line through the minima, with closed shells kept unpolarised. Lower electronic states were searched for at both minima's structures, and not at the other points. The points take a looser SCF tolerance than the default, which moved a test's energy by under 0.2 meV. Where the carrier leaves its orbital on the defect, the difference of the two curves is extended as a straight line. Levels have Kumagai and Oba's correction (Phys. Rev. B 89, 195205), and count from that method's own band edges. The ions beyond the cell are added, as a second vibration that a point charge displaces, to the relaxation energies, Huang–Rhys factors, light, barriers and cross-sections. Cross-sections follow Alkauskas, Yan and Van de Walle (Phys. Rev. B 90, 075202), on each method's anharmonic curves. All take HSE06's electron–phonon coupling with the bands within 26 meV of the edge, uncorrected for the cell's charge, and a point charge's Sommerfeld factor at HSE06's harmonic mean mass. That analysis is by our own code. There is no spin–orbit coupling, dispersion term, vibrational entropy or narrowing of the gap by vibrations.", "lab_check": {"result": "This kind missed most of the marks that were set before it was compared with measurements. Only its levels passed. The figures are HSE06's, mostly for Si, Ge and GaN, and no gate oxide or silicon nitride was checked.", "levels": "Passed in HSE06 and DD-r²SCAN, and missed in the other two. 55 of 57 were found, and missed by 0.13 eV on average (10% of the gap), and by up to 0.67. DD-r²SCAN's missed by 0.13, HISS's by 0.18 and r²SCAN's by 0.28. Differences within a host missed by 0.14 eV, which is 90% of their mean size, though those over 0.2 eV had the right sign in 93% of pairs. The only three in oxides (Ga₂O₃ and ZnO) were all about 0.4 eV too shallow (34 to 71% of their depth). HSE06's gaps of GaN and AlN are 8% too narrow, and the other hybrids' 5 to 16% too wide. Oxides' gaps may be further off.", "relaxation_energies": "Missed. 20 were too large by 0.17 eV on average (53% of the measured mean), as an offset and not a factor, and the other hybrids' were larger still. In GaN about 0.07 eV of that comes from how the measured ones are defined. Changes within a host were good to 28%, and those over 0.1 eV had the right sign in 96% of pairs. Ten phonon energies were 37% too low, largely as they leave out the ions beyond the cell.", "light": "Missed. All 16 energies were too low, by 0.45 eV on average (17%; DD-r²SCAN's missed by 12% and HISS's by 11%) and by up to 1.3 in ZnO, though changes over 0.2 eV within a host all had the right sign. Ten widths in GaN were within 11% on average, but their order was unreliable.", "cross_sections": "Missed badly. 30 of 44 got a value. The 16 that release under three times their relaxation energy were off by a median factor of 10, and by up to 10⁵. The other 14 were off by a median factor of about 6,000, and by up to 10¹⁰ or more, nearly all too low, as were all 7 at attractive centres.", "barriers": "Missed. The cross-sections' own had a value for only 11, which missed by 0.02 eV on average, or as much as their size. Of the 16 classical barriers on the curves, 8 were under 0.1 eV, and the rest were 0.12 to 2.3 eV. So a high barrier or a small cross-section here doesn't show that the real capture is slow."}, "known_error": "A random sample, of 69 levels of 25 defects, was repeated in HSE06 in a cell about twice as large, at one k-point. In gaps over 2 eV the levels moved by 0.3% of the gap on average, the relaxation energies by 1.5% of their mean and the barriers by 5% of theirs. In narrower gaps those were 1.3%, 7% and 27%, the last mostly in a few cases. Cross-sections typically moved under twofold, but at worst by over 10⁵ (in Ge). By the later, fuller set of those repeats, about one in nine distances between the minima, and one in seven Huang–Rhys factors, moved by 10% or more. Searching 26 crossings in all coordinates changed their barriers by about 20% of their mean, and lowered 5 by over 0.1 eV. In a small cell, VASP's HSE06 repeated 172 sums of the two relaxation energies to 0.3% of their mean in the wider gaps, and to 0.5% in the narrower. In one more it ended in another electronic state, and was 55% higher. A barrier that rests on an extended curve is rough. Searching 47 defects again, with three times the random moves, found a state that was over 0.1 eV lower at 5 of their 154 stable charges (3%), all in oxides.", "definitions": "Q is the mass-weighted distance along the straight line from the higher charge's minimum (x = 0) to the lower's (x = 1). A charge's relaxation energy is its energy at the other's structure above its own minimum. Its phonon energy is from the cell's curvature along Q about that minimum, and its Huang–Rhys factor counts the phonons in its relaxation. A barrier on the curves is the least classical energy at which the two states meet, with the carrier at its band's edge. Tunnelling or a crossing off the line can make a real activation energy far lower, and a repulsive centre's field adds to it. Marcus's is (released − λ)²/4λ, for the mean relaxation energy λ, where the two are within twofold. A capture is inverted if it releases more than the final charge's relaxation energy. Light's energies are vertical ones, between the level and that band's edge. They're given where they lie in the gap and both charges keep the carrier on the defect, and don't show that it glows. A width is at half height, for a Gaussian. It takes one vibration along the line for all those in the cell, and so is narrower than they would give wherever soft and stiff ones both take part. A cross-section is for direct capture by many phonons alone, into one final structure, and is the coefficient over √(3kT/m), with the density-of-states mass. It leaves out capture through excited or hydrogen-like states, other vibrations, Auger capture and light, so a real one can be far larger. The carrier is taken to be in its band, though many oxides trap holes by themselves. A host's atom between the sites, with an empty site beside it, has sometimes just swung aside by about 1 Å, with its bonds whole. A small v is a vacancy.", "notes_with_values_in_HSE06_unless_they_name_another_method": ["Some of these results are doubtful; see the notes after them."], "band_gap_eV": {"HSE06": 2.26, "DD-r²SCAN": 2.35, "HISS": 2.54, "r²SCAN": 1.85}, "level_above_valence_band_eV": {"HSE06": 0.26, "DD-r²SCAN": 0.37, "HISS": 0.19, "r²SCAN": 0.31}, "distance_between_the_minima_u½Å": {"HSE06": 2.3, "DD-r²SCAN": 2.11, "HISS": 2.12, "r²SCAN": 1.97}, "longest_move_of_an_atom_Å": {"HSE06": 0.15, "DD-r²SCAN": 0.15, "HISS": 0.14, "r²SCAN": 0.15}, "part_of_each_relaxation_energy_from_ions_beyond_the_cell_eV": 0.02, "states": [{"charge": 1, "net_spin_μB": 2, "structure_in_HSE06": "One Cr lies on a 4-fold site of Ga, with 4 P at 2.33 Å.", "relaxation_energy_eV": {"HSE06": 0.2, "DD-r²SCAN": 0.19, "HISS": 0.19, "r²SCAN": 0.18}, "phonon_energy_meV": {"HSE06": 17, "DD-r²SCAN": 18, "HISS": 17, "r²SCAN": 18}, "Huang_Rhys_factor": {"HSE06": 11.0, "DD-r²SCAN": 9.9, "HISS": 9.9, "r²SCAN": 8.9}}, {"charge": 0, "net_spin_μB": 3, "structure_in_HSE06": "One Cr lies on a 4-fold site of Ga, with 4 P at 2.36 to 2.37 Å.", "relaxation_energy_eV": {"HSE06": 0.21, "DD-r²SCAN": 0.21, "HISS": 0.2, "r²SCAN": 0.19}, "phonon_energy_meV": {"HSE06": 18, "DD-r²SCAN": 19, "HISS": 19, "r²SCAN": 20}, "Huang_Rhys_factor": {"HSE06": 11.0, "DD-r²SCAN": 10.0, "HISS": 9.9, "r²SCAN": 9.2}}], "electron_capture": {"reaction": "Cr_Ga(+1) + e⁻ → Cr_Ga(0)", "centre": "attractive", "energy_released_eV": {"HSE06": 2.0, "DD-r²SCAN": 1.99, "HISS": 2.35, "r²SCAN": 1.53}, "barrier_rests_on_an_extended_curve_in": "HSE06, DD-r²SCAN, HISS and r²SCAN", "barrier_on_the_curves_eV": {"HSE06": "over 2.5", "DD-r²SCAN": "over 2.5", "HISS": "over 2.5"}, "Marcus's_barrier_eV": {"HSE06": "over 2.5", "DD-r²SCAN": "over 2.5", "HISS": "over 2.5", "r²SCAN": 2.46}, "emitted_light_eV": {"HSE06": 1.79, "DD-r²SCAN": 1.78, "HISS": 2.15, "r²SCAN": 1.34}, "its_width_at_0_K_eV": {"HSE06": 0.14, "DD-r²SCAN": 0.16, "HISS": 0.14, "r²SCAN": 0.16}, "absorbed_light_that_frees_the_carrier_eV": {"HSE06": 2.2, "DD-r²SCAN": 2.18, "HISS": 2.54, "r²SCAN": 1.71}, "doubts_on_the_cross_section": "In HSE06 the capture releases over three times its relaxation energy, where one vibration gives far too little, and other routes usually take over. An attractive centre often captures much faster through its hydrogen-like states.", "direct_multiphonon_cross_section_at_300_K_cm²": {"HSE06": "under 1e-24", "DD-r²SCAN": "under 1e-24", "HISS": "under 1e-24", "r²SCAN": "under 1e-24"}, "in_HSE06": {"coupling_eV_per_u½Å": 0.0065, "coupling_taken_at": "Cr_Ga(0)", "Sommerfeld_factor_at_300_K": 7.9}}, "hole_capture": {"reaction": "Cr_Ga(0) + h⁺ → Cr_Ga(+1)", "centre": "neutral", "energy_released_eV": {"HSE06": 0.26, "DD-r²SCAN": 0.37, "HISS": 0.19, "r²SCAN": 0.31}, "barrier_rests_on_an_extended_curve_in": "HSE06", "barrier_on_the_curves_eV": {"HSE06": 0.0, "DD-r²SCAN": 0.05, "HISS": 0.0, "r²SCAN": 0.03}, "Marcus's_barrier_eV": {"HSE06": 0.0, "DD-r²SCAN": 0.04, "HISS": 0.0, "r²SCAN": 0.02}, "emitted_light_eV": {"HSE06": 0.06, "DD-r²SCAN": 0.18, "r²SCAN": 0.14}, "absorbed_light_that_frees_the_carrier_eV": {"HSE06": 0.47, "DD-r²SCAN": 0.57, "HISS": 0.39, "r²SCAN": 0.51}, "direct_multiphonon_cross_section_at_300_K_cm²": {"HSE06": 1.9e-14, "DD-r²SCAN": 5.8e-15, "HISS": 1.6e-14, "r²SCAN": 8.3e-15}, "its_range_among_the_hybrids_in_decades": 0.5, "in_HSE06": {"coupling_eV_per_u½Å": 0.017, "coupling_taken_at": "Cr_Ga(+1)", "Sommerfeld_factor_at_300_K": 1.0, "coefficient_at_300_K_cm³_per_s": 2.7e-07, "cross_section_cm²": {"150 K": 2.9e-14, "450 K": 1.4e-14}, "its_activation_energy_near_300_K_eV": -0.02}}, "agreement_between_methods": {"the_level_lies": {"in the gap's lower half": "HSE06, DD-r²SCAN, HISS and r²SCAN"}, "the_lower_barrier_on_the_curves_is": {"the hole's": "HSE06, DD-r²SCAN, HISS and r²SCAN"}, "the_electron's_capture_is": {"inverted": "HSE06, DD-r²SCAN, HISS and r²SCAN"}, "the_hole's_capture_is": {"inverted": "HSE06, DD-r²SCAN, HISS and r²SCAN"}, "range_of_λ_among_the_hybrids_as_percent_of_its_mean": 6}, "atoms_in_HSE06": {"orbital_that_takes_the_carrier": "By Löwdin's projections at x = 0.5 and one k-point, which can make like atoms differ, it has 38% on Cr1 (mostly d), 22% on P1 (mostly p) and 11% on P4 (mostly p), and 4% on the half of the atoms that is furthest from the defect.", "bonds_and_near_distances_that_change_most_Å_from_+1_to_0": ["Ga2–P1 2.395 → 2.332", "Ga1–P4 2.394 → 2.333", "P1–Cr1 2.329 → 2.370", "P2–Cr1 2.330 → 2.367", "P3–Cr1 2.330 → 2.367", "Ga3–P1 2.395 → 2.362"], "columns": "atom | place at x = 0, in Å from the defect's middle | move to x = 1, in Å | moments at x = 0 and 1, in μB | Bader charges likewise", "nearest_atoms": ["Cr1 | 0.00 0.00 0.00 | -0.02 0.02 -0.12 | 2.77 3.10 | 1.11 1.13", "P1 | -1.34 1.34 -1.34 | -0.11 0.11 -0.02 | -0.11 0.01 | -0.96 -1.08", "P2 | 1.34 1.36 1.34 | -0.01 -0.04 -0.01 | -0.12 -0.06 | -0.96 -0.97", "P3 | -1.36 -1.34 1.34 | 0.04 0.01 -0.01 | -0.12 -0.06 | -0.96 -0.97", "P4 | 1.34 -1.34 -1.36 | 0.08 -0.08 0.05 | -0.12 -0.02 | -0.96 -1.03", "Ga1 | 2.72 -2.72 0.01 | 0.05 -0.05 0.00 | 0.00 0.02 | 0.96 0.97", "Ga2 | -2.74 2.74 0.01 | -0.06 0.06 -0.02 | 0.00 0.01 | 0.96 0.97", "Ga3 | 0.01 2.74 -2.74 | -0.04 0.01 0.01 | 0.00 0.00 | 0.96 0.96"]}, "curves_in_HSE06": {"columns": "x | Q in u½Å | the cell's energy in eV above its own minimum, of Cr_Ga(+1) | of Cr_Ga(0). Brackets mark a point that the curve leaves out, as one charge's electrons are changing their state there or before it, and a dash one that wasn't obtained.", "points": ["-3.89 | -8.95 | 2.577 | –", "-2.84 | -6.53 | 1.395 | –", "-1.85 | -4.25 | 0.598 | –", "-0.89 | -2.04 | 0.139 | (0.460)", "0.00 | 0.00 | 0.000 | 0.185", "0.25 | 0.57 | 0.011 | 0.107", "0.50 | 1.15 | 0.044 | 0.048", "0.75 | 1.72 | 0.100 | 0.012", "1.00 | 2.30 | 0.177 | 0.000", "1.84 | 4.24 | (0.573) | 0.148", "2.69 | 6.19 | – | 0.611", "3.54 | 8.13 | – | 1.405", "4.42 | 10.17 | – | 2.600"]}, "host_crystal": {"primitive_cell_Å": ["2.7260 -2.7260 0.0000", "-2.7260 0.0000 -2.7260", "2.7260 2.7260 0.0000"], "supercell_matrix": [[-3, -6, -3], [-3, 0, 3], [-3, 0, -3]], "nearest_image_Å": 16.4, "means_over_directions_in_r²SCAN": {"optical_permittivity": 9.38, "static_permittivity": 11.4, "mean_longitudinal_optical_phonon_meV": 49}, "masses_of_one_band_and_valley_in_HSE06": {"electron": {"density_of_states": 0.38, "harmonic_mean": 0.3}, "hole": {"density_of_states": 0.66, "harmonic_mean": 0.23}}}, "notes_on_the_results": {"notes_with_values_in_HSE06_unless_they_name_another_method": ["Cr_Ga(+1) has opposed moments, and may be a broken-symmetry stand-in for its true spin state.", "In this host bonds that should be equal can come out slightly unequal. "]}, "run_times": ["HSE06 relaxation and search for lower electronic states in our DFT code, 3 runs (216 atoms): 43 to 105 s each on one H100.", "HSE06 in our DFT code: both charges' relaxations, the points of both curves, and the searches for lower electronic states (216 atoms): 598 s on one H100.", "HSE06 relaxation of the perfect supercell, and band edges in the primitive cell, in our DFT code (216 atoms): 19 s on one H100.", "HSE06 electron–phonon couplings with the band edges in our DFT code (216 atoms): 546 s on one H100.", "DD-r²SCAN in our DFT code: both charges' relaxations, the points of both curves, and the searches for lower electronic states (216 atoms): 774 s on one H100.", "DD-r²SCAN relaxation of the perfect supercell, and band edges in the primitive cell, in our DFT code (216 atoms): 17 s on one H200.", "HISS in our DFT code: both charges' relaxations, the points of both curves, and the searches for lower electronic states (216 atoms): 720 s on one H100.", "HISS relaxation of the perfect supercell, and band edges in the primitive cell, in our DFT code (216 atoms): 27 s on one H100.", "r²SCAN in our DFT code: both charges' relaxations, the points of both curves, and the searches for lower electronic states (216 atoms): 5,304 s on 32 vCPUs (AMD EPYC 9755).", "r²SCAN relaxation of the perfect supercell, and band edges in the primitive cell, in our DFT code (216 atoms): 124 s on 32 vCPUs (Intel Xeon)."]}